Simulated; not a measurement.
{"formula": "K2CaZr(C2O4)4·8H2O", "space_group": "I-4", "property": "large polarons", "method": {"name": "r²SCAN+rVV10, by Fröhlich's model and Feynman's solution of it, from the band masses, the Born charges and the vibrations at Γ, with the response to a field in r²SCAN", "program": "dft", "known_error": "In our tests on six simple semiconductors and halides, the electrons' coupling lay within 20% of the value that follows from measurements in five (listed by Devreese, arXiv:cond-mat/0004497) and was half of it in CuCl (whose measured phonon we took from memory), and holes, edges of d or f bands and compounds of Pb, Bi or Po weren't tested."}, "notes": ["Masses are in electron masses, at the polar phonons' energy from each band edge, and α is the Fröhlich coupling. The model leaves out short-range forces, which can trap a carrier whatever its α.", "Here k is in the reciprocal vectors of the cell that is given.", "The remaining notes are on the crystal's structure and ground state.", "The gap in r²SCAN+rVV10 is typically 20 to 30% too narrow, by our tests."], "caution": "Some of these results are doubtful; see the notes after them.", "structure": {"cell": {"a": 11.294, "c": 8.66}, "sites": [["K", "2a", 0, 0, 0], ["K", "2c", 0, 0.5, 0.25], ["Ca", "2b", 0, 0, 0.5], ["Zr", "2d", 0, 0.5, 0.75], ["H", "8g", 0.0911, 0.2459, 0.2624], ["H", "8g", 0.0917, 0.7413, 0.9906], ["H", "8g", 0.1684, 0.7499, 0.1394], ["H", "8g", 0.1678, 0.2509, 0.1123], ["C", "8g", 0.0015, 0.2782, 0.5465], ["C", "8g", 0.0072, 0.7685, 0.7122], ["O", "8g", 0.0035, 0.2062, 0.4386], ["O", "8g", 0.005, 0.687, 0.8154], ["O", "8g", 0.0066, 0.3899, 0.5367], ["O", "8g", 0.016, 0.8755, 0.7341], ["O", "8g", 0.1469, 0.2951, 0.2057], ["O", "8g", 0.1478, 0.792, 0.044]], "relaxed_in": "r²SCAN+rVV10", "starting_structure": "a measured one from the Crystallography Open Database"}, "values": {"electron_frohlich_coupling": 11.8, "electron_polaron_binding_meV": null, "electron_polaron_mass_m_e": null, "hole_frohlich_coupling": null, "hole_polaron_binding_meV": null, "hole_polaron_mass_m_e": null, "mean_longitudinal_polar_phonon_meV": 54}, "ground_state": {"method": "r²SCAN+rVV10", "program": "dft", "energy_above_hull_meV_per_atom": 35, "magnetic_order": "none"}, "notes_on_the_results": {"notes": ["ε∞ is 2.40 and ε₀ is 5.14, and 1/ε∞ − 1/ε₀, as a mean over directions, is 0.221. The longitudinal polar modes that screen most lie between 15 and 212 meV. One mean stands for them only roughly.", "Electrons, at Γ: the conductivity mass is 13, and α uses ⟨√m⟩² = 9.4. Summed over the polar modes, α is 11.84, and with a mean phonon of 54 meV the length √(ħ/2mω) is 2.7 Å. The polaron is bound by 958 meV, and its mass is 3300. The polaron's binding and mass count as no value, since so strongly coupled a carrier may well trap itself and hop, which a large polaron's model doesn't describe. Many carriers would lie further from the edge than the band was followed, so the conductivity mass and the polaron's mass are rough.", "Holes, at the zone-boundary point k = (0.5, 0, 0.5): the conductivity mass is 6.5, and α uses ⟨√m⟩² = 10. Summed over the polar modes, α is 12.16, and with a mean phonon of 54 meV the length √(ħ/2mω) is 2.7 Å. The polaron is bound by 1000 meV, and its mass is 8600. With the band's anisotropy, the coupling adds to the polaron's mass, to first order, as α = 21.11 would in a round band. By direction and band, the masses run from about 1.9 to 69 or more, so one mass stands for them only roughly. The polaron's binding and mass are unsure, since so strongly coupled a carrier may well trap itself and hop, which a large polaron's model doesn't describe. None of these numbers for the holes counts as a value, since in some directions their band turns back short of the energy at which its mass is fitted, so that the fitted masses jump from one direction to the next.", "Each band within 0.12 eV of an edge is calculated out to 0.4 Å⁻¹ from it, and interpolated smoothly between the calculated directions. The conductivity mass is from the carriers' mean squared speed in those bands, by Boltzmann's weights. Their kT is set to two fifths of the phonons' energy, so that a parabolic band's current would be carried at that energy.", "For the coupling and the range of masses, a band is taken as a parabola in each direction, which understates α and the polaron's mass where it flattens further out. Where it doesn't reach the phonons' energy, the parabola is fitted where it comes nearest to that, and is rough. In the coupling, a split-off band counts by its Boltzmann factor at 300 K, or is left out if it's over 0.04 eV away and flat in some direction. A polaron's mass is the conductivity mass times the factor that Feynman's whole solution gives for the ellipsoid that best fits its band.", "The stiffness against its softest strain is too small, or too uncertain, to tell whether the structure is mechanically stable."]}, "run_times": {"this_property": ["r²SCAN+rVV10 finite-difference Γ-point phonons with their ground state (52 atoms, 3×3×3 k-mesh): 27 min on 16 vCPUs (Intel Xeon).", "r²SCAN DFPT permittivity and Born charges with their ground state (52 atoms, 3×3×3 k-mesh, further k-points of its own for the field's response): 12 s on 16 vCPUs (AMD EPYC).", "r²SCAN+rVV10 single point with band energies, 2 runs (52 atoms, 3×3×3 k-mesh): 55 s (bands at 49 k-points) and 55 s (bands at 189 k-points) on 16 vCPUs.", "Together these used 7.7 vCPU-hours."]}}